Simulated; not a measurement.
{"material": "amorphous SiO₂/largely crystalline HfO₂ with an oxide layer of 75% Dy and 25% Cs", "family": "dipole layers between amorphous silica and largely crystalline hafnia", "design": {"dopant": "Dy", "codopant": "Cs", "share": 25}, "added_cations_1e14_per_cm2": {"Cs": 1.81, "Dy": 5.44}, "method": "Learned potentials made this structure. NEP89 quenched the two films, and PET-MAD relaxed them, and then, with every mass set to 25 u, melted the middle of the stack at 5000 K, held it at 3200 K for 4.5 ps, cooled it to 1400 K in 9 ps and then to 100 K, and relaxed it. r²SCAN in our DFT code at 500 eV (PAW, Γ point, dipole correction) then relaxed it for up to 12 steps, towards 0.12 eV/Å. Atoms tagged 0 stayed where the potentials put them, and those tagged 2 moved as one body. The undoped stacks' and crystalline oxides' values were calculated beforehand in our DFT code, with the same PAW files. A threshold shift is the vacuum step of a blank, which is the same stack with a layer of HfO₂, less this stack's. The learned potential is poor for open 4f shells, so it melted Y in place of Dy, and only the DFT relaxation tells the two apart. There Dy is trivalent, with its 4f electrons held in the core, so their levels are left out of the gap.", "check_against_measurements": "This method missed its check: for six elements, differences between mean shifts were 0.32 V off, where 0.25 was allowed and predicting no change gives 0.44. That supports a large change's direction, and not its size. The other quantities are unchecked. No measured shift was compared for Cs. Measured with Dy alone, in other stacks: about −0.25 V from a 1 nm cap, of which an unknown share reached the interface (Van Elshocht et al., Journal of Vacuum Science and Technology B 27, 209, 2009).", "limits": "There is no silicon channel, gate metal or fixed charge, and the layer was put at the interface by hand. The potentials have no explicit long-range electrostatics. PET-MAD's energies favour large dipoles more than r²SCAN's do, so it probably exaggerates differences between layers. The slab's free faces can set its gap. The melt's height is fixed by an assumed volume for each oxide, which the added thickness mostly repeats.", "note": "This is one small glass. Its step scatters from glass to glass by 0.6 to 1.2 V, depending on the layer, so only the mean of many is a prediction. A state's shares are as our DFT code divides it among the atoms, and another division would give other shares.", "caution": "Some of these results are doubtful; see the notes after them.", "zero_of_the_shifts": "The blank only adds HfO₂ to HfO₂, which should shift nothing, yet its vacuum step lies 0.26 ± 0.05 V from that of the stack with no layer, for an unknown cause. So the zero of these shifts is unsure by about that much, and those from the blank were mostly more negative than the measured ones.", "threshold_shift_of_all_cells_V": {"mean": -0.76, "standard_error": 0.079, "cells": 125, "mean_from_the_stack_with_no_layer": -0.489}, "r2SCAN": {"vacuum_step_hafnia_less_silica_eV": -2.579, "slab_gap_eV": 3.059, "highest_filled_state_shares": {"Si": 0.03, "O": 0.95, "Hf": 0.0, "Dy": 0.02, "Cs": 0.0}, "lowest_empty_state_shares": {"Si": 0.0, "O": 0.39, "Hf": 0.61, "Dy": 0.0, "Cs": 0.0}, "threshold_shift_V": 0.796, "largest_force_left_eV_per_angstrom": 0.07, "dopants": {"Cs": {"effective_coordination_number": 7.11, "oxygen_bond_angstrom": 3.13, "share_of_its_oxygens_on_Si": 0.69, "share_of_its_oxygens_on_Hf": 0.46}, "Dy": {"effective_coordination_number": 5.25, "oxygen_bond_angstrom": 2.255, "share_of_its_oxygens_on_Si": 0.6, "share_of_its_oxygens_on_Hf": 0.4}}, "Si_O_Si_bridges": 40, "oxygens_on_one_Si": 16, "O_O_bonds": 0}, "structure_from_the_learned_potentials": {"cell_angstrom": [10.5, 10.5, 30.0], "elements": "Si Si Si O O Si O Si O O O O O Si O Si O Si O O O Si O O Si O O O O O Si Si Si O Si Si O Si O O O O Si O Si O O O O O Si Si O O O Si Si O O O Si O O Si O O O O O O O O O O Hf O Hf Hf Hf O O Hf O O O O O O Hf Hf O Hf Hf O O Hf Hf O O Hf Hf Hf O O O Hf O Hf O Hf Hf O O O O O Hf O O Hf O O O O O O O O O O Hf O O O O O Hf O O Hf O O O Hf Dy Dy O O O Dy Cs O O O Cs Dy Dy O Dy O O O", "tags": "011111111000010101011101111100100011001111100111110000000001000010010111211122221121122112212122121221212111221211121122111121211211222121222221111111111111111111", "positions_angstrom": [[6.223, 4.49, 6.776], [6.209, 4.385, 9.876], [9.252, 2.039, 11.093], [5.278, 3.402, 10.787], [9.942, 5.55, 11.62], [2.269, 3.77, 12.923], [0.919, 5.102, 9.406], [0.936, 5.708, 10.887], [1.946, 4.867, 11.802], [4.187, 0.811, 6.126], [7.568, 8.087, 6.228], [6.368, 3.982, 8.304], [7.666, 4.291, 6.028], [7.592, 8.804, 18.721], [9.73, 7.758, 7.709], [4.822, 0.701, 14.008], [4.166, 2.169, 8.32], [6.356, 1.745, 16.521], [9.373, 4.705, 7.963], [8.744, 3.006, 12.403], [4.97, 9.888, 13.082], [6.171, 9.261, 12.169], [4.89, 8.663, 6.581], [5.413, 8.111, 11.282], [8.534, 4.622, 11.94], [7.655, 4.441, 10.589], [7.729, 7.192, 10.869], [6.875, 10.195, 11.074], [3.679, 10.112, 8.419], [10.27, 10.38, 7.436], [7.448, 0.1, 9.614], [9.988, 9.17, 8.45], [6.169, 7.696, 7.036], [6.127, 0.39, 8.601], [6.319, 7.254, 10.172], [4.552, 2.254, 11.63], [9.416, 6.224, 5.679], [9.2, 7.764, 6.174], [0.983, 3.044, 13.618], [3.015, 2.543, 12.113], [7.801, 2.981, 20.091], [1.573, 7.178, 10.845], [1.062, 8.766, 10.755], [8.571, 9.499, 9.127], [10.389, 3.931, 8.975], [5.017, 2.655, 16.464], [10.273, 0.979, 11.599], [9.984, 3.25, 10.327], [2.028, 9.696, 11.649], [6.236, 1.187, 18.055], [9.216, 4.729, 6.333], [3.746, 9.859, 6.799], [6.428, 7.874, 8.66], [5.076, 3.48, 6.171], [2.205, 9.547, 6.259], [0.645, 10.102, 6.103], [0.906, 2.618, 6.434], [0.977, 9.071, 9.07], [0.717, 1.18, 5.631], [5.526, 5.842, 9.994], [3.995, 2.358, 6.7], [5.842, 6.102, 6.738], [2.51, 2.918, 6.308], [4.596, 0.791, 9.082], [4.432, 0.959, 10.666], [0.59, 2.769, 8.054], [10.373, 3.712, 5.757], [10.153, 8.669, 11.526], [10.183, 8.895, 5.408], [7.99, 5.397, 13.207], [5.83, 0.519, 15.381], [6.734, 7.377, 18.76], [9.841, 4.625, 22.77], [8.016, 9.205, 17.242], [0.873, 1.533, 17.934], [7.915, 5.92, 20.903], [1.092, 0.49, 23.063], [6.341, 8.398, 24.16], [2.837, 3.152, 24.162], [6.341, 9.872, 22.771], [8.709, 8.607, 19.907], [9.503, 1.988, 20.398], [6.34, 1.9, 22.577], [3.356, 4.849, 16.954], [2.98, 1.968, 18.452], [4.589, 1.855, 24.535], [1.091, 1.86, 24.535], [4.181, 8.19, 20.756], [6.284, 1.174, 20.124], [9.841, 3.154, 24.162], [2.842, 9.875, 22.776], [6.526, 4.521, 20.237], [6.338, 3.151, 24.162], [9.627, 1.085, 18.687], [1.091, 7.108, 24.536], [9.844, 8.403, 24.164], [4.307, 3.727, 18.11], [2.841, 1.902, 22.577], [5.08, 2.922, 20.158], [4.59, 0.488, 23.062], [4.588, 5.737, 23.055], [10.054, 7.169, 20.263], [6.344, 7.149, 22.573], [4.385, 0.588, 20.921], [8.087, 1.856, 24.533], [2.337, 8.33, 17.36], [1.482, 10.34, 17.053], [2.794, 9.625, 20.46], [8.092, 7.106, 24.529], [1.09, 5.742, 23.059], [6.053, 7.733, 20.601], [1.087, 4.302, 24.589], [3.064, 4.527, 14.077], [1.449, 0.613, 20.901], [0.68, 2.738, 16.451], [4.589, 4.297, 24.583], [2.753, 2.468, 20.462], [4.938, 5.837, 20.894], [9.847, 1.905, 22.578], [2.842, 8.401, 24.162], [1.294, 6.997, 16.142], [7.802, 2.043, 15.943], [6.423, 9.618, 19.643], [8.071, 0.644, 21.011], [8.089, 4.298, 24.584], [0.825, 2.781, 19.806], [9.843, 9.875, 22.775], [3.086, 6.928, 18.518], [3.331, 9.746, 18.634], [6.34, 4.622, 22.77], [2.878, 6.35, 20.32], [1.337, 8.224, 20.151], [4.592, 7.104, 24.529], [2.84, 7.152, 22.575], [9.851, 7.154, 22.576], [9.922, 5.006, 15.618], [8.089, 5.737, 23.058], [3.029, 4.353, 19.777], [2.838, 4.625, 22.774], [8.091, 0.487, 23.062], [4.593, 9.545, 24.587], [8.089, 9.547, 24.588], [1.093, 9.551, 24.592], [9.867, 6.78, 16.369], [9.519, 2.849, 14.778], [1.705, 4.61, 15.746], [9.212, 7.986, 14.948], [6.017, 4.706, 18.39], [9.936, 6.678, 18.371], [8.845, 7.465, 12.659], [5.81, 6.502, 16.014], [3.727, 8.802, 16.175], [1.011, 5.802, 20.968], [5.332, 1.913, 13.032], [3.247, 7.458, 13.277], [8.305, 9.963, 15.167], [1.234, 0.678, 13.072], [7.274, 8.94, 13.322], [3.74, 0.423, 16.789], [3.316, 0.811, 14.554], [9.918, 0.693, 14.468], [8.15, 1.526, 10.005]]}, "structure_after_r2SCAN": {"cell_angstrom": [10.5, 10.5, 30.0], "elements": "Si Si Si O O Si O Si O O O O O Si O Si O Si O O O Si O O Si O O O O O Si Si Si O Si Si O Si O O O O Si O Si O O O O O Si Si O O O Si Si O O O Si O O Si O O O O O O O O O O Hf O Hf Hf Hf O O Hf O O O O O O Hf Hf O Hf Hf O O Hf Hf O O Hf Hf Hf O O O Hf O Hf O Hf Hf O O O O O Hf O O Hf O O O O O O O O O O Hf O O O O O Hf O O Hf O O O Hf Dy Dy O O O Dy Cs O O O Cs Dy Dy O Dy O O O", "tags": "011111111000010101011101111100100011001111100111110000000001000010010111211122221121122112212122121221212111221211121122111121211211222121222221111111111111111111", "positions_angstrom": [[6.223, 4.49, 6.776], [6.216, 4.338, 9.874], [9.3, 2.001, 11.069], [5.286, 3.364, 10.801], [9.963, 5.469, 11.633], [2.297, 3.692, 12.901], [0.936, 5.083, 9.395], [0.948, 5.647, 10.886], [1.962, 4.79, 11.784], [4.187, 0.811, 6.126], [7.568, 8.087, 6.228], [6.368, 3.982, 8.304], [7.666, 4.291, 6.028], [7.735, 8.115, 18.519], [9.73, 7.758, 7.709], [4.865, 0.553, 13.914], [4.166, 2.169, 8.32], [6.447, 1.386, 16.343], [9.373, 4.705, 7.963], [8.768, 2.934, 12.402], [4.98, 9.782, 12.951], [6.228, 9.182, 12.11], [4.89, 8.663, 6.581], [5.495, 8.021, 11.246], [8.537, 4.546, 11.922], [7.665, 4.348, 10.576], [7.809, 7.091, 10.746], [6.9, 10.173, 11.058], [3.679, 10.112, 8.419], [10.27, 10.38, 7.436], [7.452, 0.095, 9.595], [9.988, 9.17, 8.45], [6.169, 7.696, 7.036], [6.127, 0.39, 8.601], [6.371, 7.182, 10.122], [4.58, 2.198, 11.625], [9.416, 6.224, 5.679], [9.2, 7.764, 6.174], [1.032, 2.965, 13.627], [3.044, 2.464, 12.114], [7.932, 2.32, 19.805], [1.54, 7.131, 10.851], [1.09, 8.735, 10.726], [8.571, 9.499, 9.127], [10.389, 3.931, 8.975], [5.206, 2.388, 16.197], [10.375, 0.987, 11.559], [9.993, 3.246, 10.327], [2.109, 9.609, 11.611], [6.193, 0.693, 17.804], [9.216, 4.729, 6.333], [3.746, 9.859, 6.799], [6.428, 7.874, 8.66], [5.076, 3.48, 6.171], [2.205, 9.547, 6.259], [0.645, 10.102, 6.103], [0.906, 2.618, 6.434], [0.977, 9.071, 9.07], [0.717, 1.18, 5.631], [5.54, 5.792, 9.998], [3.995, 2.358, 6.7], [5.842, 6.102, 6.738], [2.51, 2.918, 6.308], [4.596, 0.791, 9.082], [4.444, 0.915, 10.665], [0.59, 2.769, 8.054], [10.373, 3.712, 5.757], [10.179, 8.722, 11.488], [10.183, 8.895, 5.408], [7.932, 5.355, 13.136], [5.927, 0.207, 15.203], [6.807, 6.739, 18.539], [10.002, 3.986, 22.533], [8.367, 8.386, 17.069], [1.03, 1.084, 17.649], [8.128, 5.226, 20.683], [1.253, -0.149, 22.826], [6.502, 7.76, 23.923], [2.998, 2.513, 23.925], [6.502, 9.233, 22.533], [8.651, 7.881, 19.873], [9.654, 1.335, 20.135], [6.501, 1.261, 22.34], [3.367, 4.37, 16.856], [3.134, 1.445, 18.202], [4.75, 1.216, 24.298], [1.252, 1.221, 24.298], [4.336, 7.618, 20.517], [6.418, 0.58, 19.893], [10.001, 2.515, 23.925], [3.003, 9.236, 22.539], [6.685, 3.904, 19.993], [6.498, 2.512, 23.924], [9.817, 0.472, 18.412], [1.252, 6.469, 24.298], [10.005, 7.764, 23.927], [4.4, 3.23, 17.899], [3.002, 1.264, 22.34], [5.216, 2.342, 19.953], [4.751, -0.15, 22.824], [4.749, 5.098, 22.818], [10.179, 6.547, 20.096], [6.505, 6.51, 22.336], [4.543, -0.019, 20.69], [8.247, 1.217, 24.296], [2.408, 7.887, 17.089], [1.65, 9.905, 16.739], [2.886, 9.003, 20.264], [8.252, 6.467, 24.292], [1.251, 5.103, 22.822], [6.207, 7.156, 20.385], [1.248, 3.664, 24.351], [3.103, 4.437, 14.055], [1.588, 0.031, 20.705], [0.67, 2.439, 16.341], [4.75, 3.658, 24.346], [2.921, 1.868, 20.238], [5.106, 5.253, 20.653], [10.008, 1.266, 22.341], [3.002, 7.762, 23.925], [1.252, 6.648, 15.94], [7.939, 1.632, 15.887], [6.559, 9.062, 19.271], [8.22, 0.01, 20.764], [8.25, 3.659, 24.347], [0.971, 2.168, 19.582], [10.004, 9.236, 22.538], [2.994, 6.468, 18.347], [3.341, 9.227, 18.435], [6.501, 3.983, 22.533], [3.006, 5.767, 20.101], [1.387, 7.679, 20.143], [4.753, 6.465, 24.292], [3.0, 6.513, 22.338], [10.012, 6.515, 22.339], [9.796, 4.753, 15.533], [8.25, 5.098, 22.82], [3.162, 3.771, 19.608], [2.998, 3.986, 22.536], [8.251, -0.152, 22.825], [4.754, 8.906, 24.35], [8.25, 8.908, 24.35], [1.254, 8.912, 24.355], [9.792, 6.563, 16.208], [9.549, 2.61, 14.702], [1.655, 4.364, 15.685], [9.445, 7.826, 14.697], [6.153, 4.139, 18.177], [10.112, 6.265, 18.183], [8.914, 7.4, 12.533], [5.856, 5.54, 15.386], [3.872, 8.298, 15.976], [1.151, 5.175, 20.739], [5.364, 1.827, 13.02], [3.333, 7.312, 13.13], [8.45, 9.69, 15.07], [1.31, 0.547, 13.025], [7.335, 8.842, 13.256], [3.961, -0.117, 16.651], [3.39, 0.601, 14.537], [10.011, 0.462, 14.378], [8.178, 1.502, 10.005]]}, "notes_on_the_results": {"known_limit": "Where our DFT code holds a lanthanide's 4f shell in the core, it uses pslibrary's PAW files with an added f projector. That projector was set by agreement with VASP, so a repeat in VASP isn't wholly independent. "}, "run_times": ["melt and quench of 2 cells with the learned potential PET-MAD, 64 runs (162 atoms): 1,912 to 5,877 s each on 4 vCPUs (AMD EPYC, Intel Xeon).", "r²SCAN relaxation in our DFT code, 126 runs (162 atoms): 134 to 1,678 s each on 16 vCPUs (AMD EPYC, Intel Xeon).", "HSE06 single point in our DFT code, 4 runs (162 atoms): 499 to 772 s each on 16 vCPUs (AMD EPYC)."]}